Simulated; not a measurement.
{"formula": "BaNiC2", "space_group": "Amm2", "property": "phonon spectrum", "method": {"name": "harmonic phonons by finite displacements in r²SCAN", "program": "The DFT code for the forces and phonopy 4.13 for the interpolation, with our own scripts for the force constants and sums", "known_error": "In our tests of r²SCAN on insulators without moments, the highest optical frequency at Γ, without any longitudinal shift, was typically 1.3% from the measured one (91 crystals) and the entropy at 298 K 1.2% (62), with nine in ten within about 6 and 4%, but one soft polar mode was 30% too low."}, "notes": ["The force constants are from frozen waves at 12 distinct wavevectors, on a superlattice that is at least 12 Å across.", "The LO–TO splitting is from Born charges and ε∞ found by perturbation theory with r²SCAN.", "The sums over the modes are given whether or not the crystal survives to each temperature, and leave out anharmonicity and thermal expansion.", "An instability between the calculated wavevectors could be missed, as could a weak one to a uniform strain.", "The Debye temperature is that of a Debye spectrum with the same mean frequency, and can lie far from the usual one, which rests on the sound waves.", "The dispersion's lines are in the reciprocal axes of the conventional cell, and run from Γ up to the wave that doubles the primitive cell. A point with * is interpolated, which is least sure for the lowest branches, and can make a real mode imaginary. At ζ = 0 the longitudinal modes have their shift for that direction.", "Wavevectors q are in the reciprocal axes of the conventional cell.", "The remaining notes are on the crystal's structure and ground state.", "In an intermetallic compound, boride, carbide or silicide of a transition metal, the gap in r²SCAN can be too wide as well as too narrow."], "caution": "The crystal's structure or ground state is in some doubt; see the notes after the results.", "structure": {"cell": {"a": 4.395, "b": 4.628, "c": 6.192}, "sites": [["Ba", "2a", 0, 0, 0], ["Ni", "2b", 0.5, 0, 0.3761], ["C", "4e", 0.5, 0.1431, 0.6822]], "relaxed_in": "r²SCAN", "starting_structure": "a calculated one from the Alexandria database"}, "values": {"has_imaginary_modes": false, "highest_frequency_cm-1": 1526, "optical_frequencies_at_gamma_cm-1": [129, 133, 146, 379, 409, 423, 437, 531, 1526], "frequencies_at_zone_boundary_cm-1": {"q = (1/2, 0, 1)": [76, 87, 100, 166, 175, 223, 292, 315, 366, 463, 506, 1520], "q = (0, 1/2, 1/2)": [77, 87, 127, 146, 161, 213, 267, 431, 442, 448, 519, 1501], "q = (1/2, 0, 0)": [80, 81, 108, 108, 155, 171, 400, 409, 420, 447, 534, 1521], "q = (1/2, 1/2, 1/2)": [81, 88, 99, 161, 165, 213, 307, 430, 439, 452, 516, 1500], "q = (0, 0, 1)": [90, 98, 118, 161, 177, 225, 284, 335, 366, 469, 508, 1526]}, "dispersion_cm-1": {"(ζ, 0, 0)": {"ζ = 0": [0, 0, 0, 129, 133, 205, 402, 409, 423, 437, 531, 1526], "ζ = 1/8*": [23, 27, 48, 127, 130, 203, 402, 409, 423, 439, 532, 1525], "ζ = 1/4*": [47, 52, 93, 121, 124, 197, 402, 409, 422, 443, 533, 1523], "ζ = 3/8*": [69, 72, 112, 115, 132, 185, 401, 409, 421, 446, 533, 1522], "ζ = 1/2": [80, 81, 108, 108, 155, 171, 400, 409, 420, 447, 534, 1521]}, "(0, ζ, 0)": {"ζ = 0": [0, 0, 0, 129, 146, 157, 379, 409, 423, 437, 538, 1526], "ζ = 1/4*": [48, 60, 88, 145, 148, 175, 357, 409, 441, 441, 531, 1514], "ζ = 1/2": [81, 93, 110, 141, 188, 207, 310, 406, 425, 463, 517, 1503], "ζ = 3/4*": [93, 104, 112, 151, 196, 220, 274, 378, 391, 462, 511, 1515], "ζ = 1": [90, 98, 118, 161, 177, 225, 284, 335, 366, 469, 508, 1526]}, "(0, 0, ζ)": {"ζ = 0": [0, 0, 0, 133, 146, 151, 379, 409, 425, 437, 531, 1526], "ζ = 1/4*": [36, 47, 67, 144, 147, 160, 366, 399, 429, 431, 530, 1526], "ζ = 1/2": [68, 76, 105, 148, 166, 188, 336, 380, 400, 446, 524, 1525], "ζ = 3/4*": [86, 92, 116, 154, 177, 216, 301, 358, 369, 462, 513, 1525], "ζ = 1": [90, 98, 118, 161, 177, 225, 284, 335, 366, 469, 508, 1526]}}, "density_of_states": {"bin_width_cm-1": 100, "percent_of_modes": [18, 27, 8, 10, 20, 8, 0, 0, 0, 0, 0, 0, 0, 0, 0, 8]}, "mean_frequency_cm-1": 367, "mean_frequency_by_element_cm-1": {"Ba": 99, "Ni": 196, "C": 588}, "debye_temperature_of_the_mean_frequency_K": 705, "widest_gap_cm-1": 962, "branch_groups": [{"branches": 6, "range_cm-1": [0, 225], "kinetic_energy_percent": {"Ba": 50, "Ni": 45}}, {"branches": 4, "range_cm-1": [267, 469], "kinetic_energy_percent": {"C": 92}}, {"branches": 1, "range_cm-1": [506, 538], "kinetic_energy_percent": {"C": 98}}, {"branches": 1, "range_cm-1": [1500, 1526], "kinetic_energy_percent": {"C": 100}}], "zero_point_energy_meV_per_atom": 68.3, "vibrational_free_energy_meV_per_atom": {"50 K": 68, "100 K": 65, "200 K": 53, "298 K": 32, "600 K": -69, "1000 K": -257}, "vibrational_entropy_J_per_K_mol_atoms": {"50 K": 2.3, "100 K": 7.4, "200 K": 16.8, "298 K": 24.0, "600 K": 38.9, "1000 K": 50.8}, "isochoric_heat_capacity_J_per_K_mol_atoms": {"50 K": 4.9, "100 K": 10.3, "200 K": 16.6, "298 K": 19.5, "600 K": 22.7, "1000 K": 23.9}, "isochoric_specific_heat_at_298_K_J_per_g_K": 0.355, "mean_on_site_force_constant_N_per_m": {"Ba": 88, "Ni": 159, "C": 371}, "rms_displacement_along_one_axis_at_298_K_Å": {"Ba": 0.084, "Ni": 0.074, "C": 0.082}, "rms_displacement_along_one_axis_at_0_K_Å": {"Ba": 0.037, "Ni": 0.041, "C": 0.059}, "rms_displacement_by_axis_at_298_K_Å": {"Ba": {"a": 0.083, "b": 0.085, "c": 0.084}, "Ni": {"a": 0.083, "b": 0.069, "c": 0.07}, "C": {"a": 0.096, "b": 0.068, "c": 0.079}}}, "ground_state": {"method": "r²SCAN", "program": "dft", "energy_above_hull_meV_per_atom": 51, "magnetic_order": "none"}, "notes_on_the_results": {"notes": ["The optical frequencies at Γ are without the shift of the longitudinal modes, which takes none above the highest.", "The zone's boundary is listed only where a wave doubles the cell. The softest mode there has 73% of its kinetic energy on Ba, 14% on Ni and 12% on C.", "The remaining notes are on the crystal's structure and ground state.", "Another structure of this formula, one from our own calculations in space group P4/nmm, lies 22 meV per atom below the crystal."]}, "run_times": {"this_property": ["r²SCAN single point, 9 runs (4 atoms, 1,024 k-points): 17 to 27 s each on 4 vCPUs (AMD EPYC), summing to 3.5 min.", "r²SCAN single point, 67 runs: from 13 s (8 atoms, 512 k-points) to 30 s (16 atoms, 256 k-points) on 16 vCPUs, summing to 23 min.", "r²SCAN DFPT permittivity and Born charges with their ground state (4 atoms, 576 k-points, 2,352-point k-mesh for the density and further k-points of its own for the field's response): 32 s on 16 vCPUs (AMD EPYC).", "phonopy, phonon spectrum and thermal properties from given force constants (4 atoms): 2 s on 4 vCPUs (AMD EPYC).", "phonopy, phonon density of states from given force constants (4 atoms): 2 s on 4 vCPUs (AMD EPYC).", "phonopy, phonon dispersion from given force constants (4 atoms): 2 s on 4 vCPUs (AMD EPYC).", "Together these used 6.6 vCPU-hours."]}}